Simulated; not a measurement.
{"formula": "Ag3UCl8", "space_group": "C222", "property": "relaxed structure and formation energy", "method": {"name": "r²SCAN+U (U = 1 eV on uranium)", "program": "dft", "known_error": "On oxides and halides of Ce and uranium in our tests, it missed measured formation enthalpies by 0.04 eV per atom on average."}, "notes": ["A learned potential took the relaxation's first steps, and DFT finished it. No distortion of lower symmetry was looked for, except any that an order of spins or orbitals brings, so the crystal may be unstable against one.", "The values with spin–orbit coupling rest on a further run, with no atom moved and the spins started along c. All the others leave it out.", "The hull is built from a list of measured and predicted phases of these elements, in the same method. Most of those were relaxed by a learned potential and then loosely by DFT, which in a few left the potential's cell as it was.", "The energies of the metals with a U, and of O₂, F₂ and Cl₂, each have a shift that is fitted to measured formation enthalpies.", "A label such as Ag1 counts that element's sites, in the structure's order.", "The formation energy is relative to fcc Ag, uranium's fitted energy and Cl₂'s fitted energy.", "Our list of phases has no other structure of this formula, so none was compared.", "The moments on uranium are the spins alone, without the orbital moment, which opposes the spin and is usually as large or larger. The real moments on uranium, and their order, may be quite different, or they may vanish.", "Uranium has no stable isotope, so this crystal is radioactive.", "Its gap is called direct or indirect in the zone of the magnetic cell, which is twice as large as the crystal's primitive cell and folds its bands.", "The formation energy isn't corrected for spin–orbit coupling.", "In our tests on UO₂, CeO₂ and CeF₃, the gap in r²SCAN+U was about 1 to 3 eV too narrow (against the measured gaps in Chen and Kaltsoyannis, J. Phys. Chem. C 126, 11426, 2022; Lukens et al., Chemical Science, 2023; and Itoh et al., Journal of Luminescence, 2009).", "With spin–orbit coupling a gap in r²SCAN+U is usually too narrow, so it needn't be nearer the real one than the gap without.", "r²SCAN+U can choose the wrong magnetic order, or give one to a crystal that really has none."], "caution": "Some of these results are doubtful; see the notes after them.", "structure": {"cell": {"a": 9.094, "b": 8.599, "c": 8.786}, "sites": [["Ag", "2a", 0, 0, 0], ["Ag", "4k", 0.25, 0.25, 0.8763], ["U", "2d", 0, 0, 0.5], ["Cl", "4g", 0, 0.284, 0], ["Cl", "4h", 0, 0.2884, 0.5], ["Cl", "8l", 0.2004, -0.0027, 0.7073]], "relaxed_in": "r²SCAN+U (U = 1 eV on uranium)", "before_relaxation": {"source": "a calculated one from the Alexandria database", "space_group": "C222", "cell": {"a": 8.879, "b": 8.998, "c": 9.253}, "sites": [["Ag", "2a", 0, 0, 0], ["Ag", "4k", 0.25, 0.25, 0.8546], ["U", "2d", 0, 0, 0.5], ["Cl", "4g", 0, 0.2686, 0], ["Cl", "4h", 0, 0.2759, 0.5], ["Cl", "8l", 0.204, 0.004, 0.6984]]}}, "values": {"formation_energy_eV_per_atom": -1.21, "energy_above_hull_meV_per_atom": 46, "band_gap_eV": 1.31, "gap_is_direct": true, "least_direct_gap_eV": 1.31, "density_g_per_cm3": 4.09, "volume_Å3_per_atom": 28.63, "magnetic_order": "antiferromagnetic", "kind_of_order_is_decided_in_this_method": false, "net_moment_μB_per_formula_unit": 0.0, "band_gap_with_spin_orbit_eV": 1.2, "dimensions_of_bonding": 3, "is_polar": false, "nearest_neighbours_Å": {"Ag–Cl": 2.44, "U–Cl": 2.48}, "neighbours": {"Ag1": "6 Cl (2 at 2.44 and 4 at 3.15 Å, the nearest two 180° apart)", "Ag2": "4 Cl (2 at 2.54 and 2 at 2.67 Å) [AgCl₄ tetrahedron, angles 100 to 129°]", "U": "6 Cl (2 at 2.48 and 4 at 2.58 Å) [UCl₆ octahedron]", "Cl1": "3 Ag (1 at 2.44 and 2 at 2.54 Å)", "Cl2": "1 U at 2.48 Å", "Cl3": "1 U at 2.58 Å and 2 Ag at 2.67 and 3.15 Å"}, "shortest_distances_of_other_pairs_Å": {"Ag–Ag": 3.31}, "lowest_mixture_of_other_formulas": [{"formula": "AgUCl6", "space_group": "R-3", "share_of_atoms": 0.667, "formation_energy_eV_per_atom": -1.568, "structure_is_from": "our own calculations"}, {"formula": "AgCl", "space_group": "Fm-3m", "share_of_atoms": 0.333, "formation_energy_eV_per_atom": -0.63, "structure_is_from": "the Materials Project"}], "energy_above_that_mixture_meV_per_atom": 46}, "notes_on_the_results": {"notes": ["The lowest orders that were compared lie within 1 meV per magnetic atom of each other, so in this method the crystal would order only below about 10 K, if at all, unless other pairs of spins couple more strongly.", "Through its 6 Cl, Ag1 shares edges with 4 Ag and 2 U. Through its 4 Cl, Ag2 shares edges with 2 Ag, and corners with 2 Ag (Ag–Cl–Ag 167°) and 2 U. Through its 6 Cl, U shares edges with 2 Ag, and corners with 4 Ag.", "The magnetic order is undecided, since the lowest states are too close to rank with confidence.", "Occupations of the f shells' natural orbitals, out of 1 for each spin, with U = 1 eV on uranium: U, majority 1.00, 0.29, 0.24, 0.23, 0.08 × 2, 0.07 and minority 0.18, 0.15 × 2, 0.08 × 2, 0.06, 0.00. These 5f orbitals are found without spin–orbit coupling, which would mix them, so the real states are combinations of them.", "The electrons with a U may settle in several states, and this is the lowest that a search found in this cell."]}, "run_times": {"relaxation_and_ground_state": ["The learned potential PET-OMat, first guess at the structure, which DFT may not use (12 atoms): 15 s on 4 vCPUs (Intel Xeon).", "r²SCAN+U single point, 10 runs: from 18 s (12 atoms, 32 k-points, light settings) to 79 s (24 atoms, 16 k-points, spin-polarised, light settings) on 4 vCPUs, summing to 6.9 min.", "r²SCAN+U single point, 5 runs (spin-polarised): from 39 s (24 atoms, 16 k-points, light settings) to 2.0 min (24 atoms, 64 k-points) on 16 vCPUs (Intel Xeon), summing to 5.4 min.", "r²SCAN+U search for the lowest filling of the orbitals, 2 runs (spin-polarised, light settings): 36 s (24 atoms, 4 k-points) and 2.2 min (12 atoms, 8 k-points) on 4 vCPUs.", "r²SCAN+U relaxation (12 atoms, 32 k-points, spin-polarised, 11 steps): 3.6 min on 16 vCPUs (Intel Xeon).", "r²SCAN+U single point with band energies, 3 runs (24 atoms, spin-polarised): from 67 s (12 k-points, bands at 12 k-points) to 7.4 min (64 k-points, bands at 68 k-points) on 16 vCPUs, summing to 11 min.", "r²SCAN+U+SOC single point with band energies (24 atoms, 12 k-points, bands at 12 k-points): 6.5 min on 16 vCPUs (Intel Xeon).", "r²SCAN+U+SOC single point with band energies (24 atoms, 12 k-points, with a search for the band edges over many further k-points): 95 min on 32 vCPUs (Intel Xeon).", "Together these used 58 vCPU-hours."]}}